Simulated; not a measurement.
{"formula": "SmTbN2", "space_group": "R-3m", "property": "band gap", "method": {"name": "HSE06, without phonons or spin–orbit coupling", "program": "our DFT code", "known_error": "In our tests on six semiconductors with 4f electrons in the core, HSE06's gap was narrower than the measured one, mostly an edge of absorption, by 0.35 eV on average and by up to 0.6."}, "notes": ["Real 4f levels can lie within the gap, and absorb light below it.", "Coordinates of k are in the reciprocal axes of the conventional cell.", "The remaining notes are on the crystal's structure and ground state.", "Sm and Tb are calculated as trivalent, with their 4f electrons held in the core, so those moments and levels are left out. Their PAW files are pslibrary's, regenerated with an added f projector that was set by agreement with VASP.", "Sm's empty 4f level may really lie below the conduction band, and narrow the gap."], "structure": {"cell": {"a": 3.528, "c": 17.293}, "sites": [["Sm", "3a", 0, 0, 0], ["Tb", "3b", 0, 0, 0.5], ["N", "6c", 0, 0, 0.2482]], "relaxed_in": "r²SCAN", "starting_structure": "a calculated one from the Alexandria database"}, "values": {"band_gap_eV": 0.71, "gap_type": "indirect", "valence_top_at": "Γ", "conduction_bottom_at": "zone-boundary point k = (0, 0.5, 1)", "least_direct_gap_eV": 1.01, "least_direct_gap_at": "zone-boundary point k = (0, 0.5, 1)"}, "ground_state": {"method": "r²SCAN", "program": "our DFT code", "energy_above_hull_meV_per_atom": 6, "band_gap_eV": 0.24, "magnetic_order_without_4f_moments": "none"}, "run_times": {"this_property": ["Our DFT code, HSE06 single point (4 atoms, 256 k-points): 16 s on 16 vCPUs (Intel Xeon)."]}}